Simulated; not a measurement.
{"formula": "SrZrBi3", "space_group": "Pbcm", "property": "relaxed structure and formation energy", "method": {"name": "r²SCAN+rVV10", "program": "dft"}, "notes": ["A learned potential took the relaxation's first steps, and DFT finished it. No distortion of lower symmetry was looked for, except any that an order of spins or orbitals brings, so the crystal may be unstable against one.", "The values with spin–orbit coupling rest on a further run, with no atom moved. All the others leave it out.", "The hull is built from a list of measured and predicted phases of these elements, in the same method. Most of those were relaxed by a learned potential and then loosely by DFT, which in a few left the potential's cell as it was.", "In our tests the cohesive energies of 22 transition metals missed by 0.4 eV per atom on average, and a compound carries its elements' errors in proportion.", "Without spin–orbit coupling, which lowers free atoms of Tl, Pb, Bi and Po, the cohesive energy is too high.", "The states at the Fermi level are averaged over about 0.1 eV.", "A label such as Bi1 counts that element's sites, in the structure's order.", "Our list of phases has no other structure of this formula, so none was compared."], "values": {"formation_energy_eV_per_atom": -0.598, "energy_above_hull_meV_per_atom": 48, "cohesive_energy_eV_per_atom": 3.71, "band_gap_eV": 0.0, "states_at_fermi_level_per_eV_per_atom": 0.58, "unenhanced_sommerfeld_coefficient_mJ_per_K2_per_mol_of_atoms": 1.36, "density_g_per_cm3": 8.49, "volume_Å3_per_atom": 31.53, "magnetic_order": "none", "formation_energy_with_spin_orbit_eV_per_atom": -0.597, "band_gap_with_spin_orbit_eV": 0.0, "states_at_fermi_level_with_spin_orbit_per_eV_per_atom": 0.54, "dimensions_of_bonding": 3, "is_polar": false, "nearest_neighbours_Å": {"Zr–Bi": 2.99, "Bi–Bi": 3.28, "Sr–Bi": 3.48}, "neighbours": {"Sr": "9 Bi at 3.48 to 3.59 Å", "Zr": "6 Bi (2 at 2.99, 2 at 3.00 and 2 at 3.01 Å) and 2 Zr at 3.33 Å", "Bi1": "4 Bi (2 at 3.28 and 2 at 3.33 Å) and 4 Sr (2 at 3.55 and 2 at 3.57 Å)", "Bi2": "2 Zr at 3.00 Å, 1 Bi at 3.29 Å and 4 Sr (1 at 3.48, 1 at 3.58 and 2 at 3.59 Å)", "Bi3": "4 Zr (2 at 2.99 and 2 at 3.01 Å), 1 Bi at 3.29 Å and 1 Sr at 3.54 Å"}, "lowest_mixture_of_other_formulas": [{"formula": "Sr2Bi3", "space_group": "Pnna", "share_of_atoms": 0.5, "formation_energy_eV_per_atom": -0.855, "structure_is_from": "the Materials Project"}, {"formula": "ZrBi2", "space_group": "Pnnm", "share_of_atoms": 0.3, "formation_energy_eV_per_atom": -0.387, "structure_is_from": "the Materials Project"}, {"formula": "ZrBi", "space_group": "Cmcm", "share_of_atoms": 0.2, "formation_energy_eV_per_atom": -0.51, "structure_is_from": "the Materials Project"}], "energy_above_that_mixture_meV_per_atom": 48}, "structure": {"cell": {"a": 14.466, "b": 6.548, "c": 6.658}, "sites": [["Sr", "4d", 0.1852, 0.0174, 0.25], ["Zr", "4c", 0.5893, 0.25, 0], ["Bi", "4c", 0.9942, 0.25, 0], ["Bi", "4d", 0.2766, 0.5087, 0.25], ["Bi", "4d", 0.4248, 0.1276, 0.25]], "relaxed_in": "r²SCAN+rVV10", "before_relaxation": {"source": "a calculated one from the Alexandria database", "space_group": "Pbcm", "cell": {"a": 14.615, "b": 6.562, "c": 6.763}, "sites": [["Sr", "4d", 0.1853, 0.0166, 0.25], ["Zr", "4c", 0.5903, 0.25, 0], ["Bi", "4c", 0.994, 0.25, 0], ["Bi", "4d", 0.2758, 0.5079, 0.25], ["Bi", "4d", 0.4255, 0.1309, 0.25]]}}, "notes_on_the_results": {"notes": ["The formation energy is relative to fcc Sr (ferromagnetic in r²SCAN+rVV10, unlike the real metal; the moments lower that metal by about 8 meV per Sr atom), ω-Zr (lower in r²SCAN+rVV10 than its usual form) and rhombohedral Bi.", "No lower state came from starting with parallel or opposed spins."], "on_the_method": {"known_error": "On compounds with a large volume per atom in our tests, it missed measured formation enthalpies by 0.06 eV per atom and volumes by 1.7% on average. Its competing phases and elements may have used any of our builds. Put on one zero, their energies agreed within 0.13 meV per atom in nine of ten, but about one magnetic run in fifty ended in another state."}}, "run_times": {"relaxation_and_ground_state": ["The learned potential PET-MAD, first guess at the structure, which DFT may not use (20 atoms): 10 s on 4 vCPUs (AMD EPYC).", "r²SCAN+rVV10 single point (20 atoms, 18 k-points, spin-polarised): 49 s on 4 vCPUs (Intel Xeon).", "r²SCAN+rVV10 single point, 10 runs: from 6 s (20 atoms, 60 k-points, light settings) to 47 s (40 atoms, 32 k-points, spin-polarised, light settings) on 16 vCPUs, summing to 3.6 min.", "r²SCAN+rVV10 relaxation (20 atoms, 64 k-points, 5 steps): 30 s on 16 vCPUs (AMD EPYC).", "r²SCAN+rVV10 single point with band energies (20 atoms, 72 k-points, bands at 99 k-points): 21 s on 16 vCPUs (AMD EPYC).", "r²SCAN+rVV10 single point with density of states (20 atoms, 36 k-points, 288-point k-mesh for the density of states): 28 s on 16 vCPUs (AMD EPYC).", "r²SCAN+rVV10+SOC single point with density of states (20 atoms, 36 k-points, 288-point k-mesh for the density of states): 1.9 min on 16 vCPUs (Intel Xeon).", "Together these used 1.9 vCPU-hours."]}}